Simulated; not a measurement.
{"formula": "Sr2RhIrSn4", "space_group": "Amm2", "property": "plasma frequency and Fermi velocity", "method": {"name": "r²SCAN", "program": "The DFT code and BoltzTraP2 26.3.1", "known_error": "In our tests on 28 metals, its plasma frequencies missed the measured ones by 13% in the median and were mostly too high, most of all in the magnets Fe and FeSn, at 1.7 and 2.6 times the measured."}, "notes": ["BoltzTraP2 interpolated the bands from 490 irreducible k-points. The sums over the Fermi surface are at 300 K, without spin–orbit coupling. The plasma frequency is Drude's, unscreened. All electrons are taken to have one mean free path λ, which isn't calculated. Correlations that make electrons heavier are left out."], "values": {"plasma_frequency_eV": 4.09, "rms_fermi_velocity_1e5_m_per_s": 6.04, "resistivity_times_mean_free_path_1e-16_ohm_m2": 18.8, "lowest_plasma_frequency_eV": 3.4, "highest_plasma_frequency_eV": 4.7, "resistivity_times_mean_free_path_along_best_axis_1e-16_ohm_m2": 15.1, "resistivity_times_mean_free_path_along_worst_axis_1e-16_ohm_m2": 25.8}, "structure": {"cell": {"a": 7.652, "b": 4.371, "c": 11.683}, "sites": [["Sr", "2a", 0, 0, 0], ["Sr", "2b", 0.5, 0, 0.1178], ["Rh", "2a", 0, 0, 0.2736], ["Ir", "2b", 0.5, 0, 0.8438], ["Sn", "4c", 0.1991, 0, 0.7146], ["Sn", "4c", 0.2998, 0, 0.4006]], "relaxed_in": "r²SCAN", "starting_structure": "a calculated one from the Open Quantum Materials Database"}, "ground_state": {"method": "r²SCAN", "program": "dft", "energy_above_hull_meV_per_atom": 2, "magnetic_order": "none"}, "notes_on_the_results": {"notes": ["The plasma frequency is 4.70 eV along b, 4.06 along a and 3.40 along c, with a root mean square of 4.09. On their own k-mesh, these sums have 0.43 states per eV and atom at the Fermi level.", "The resistivity times λ is 15.1 × 10⁻¹⁶ Ω m² along b, 18.5 along a and 25.8 along c, with a harmonic mean of 18.8."]}, "run_times": {"this_property": ["r²SCAN single point with band energies (8 atoms, 240 k-points, bands at 83 k-points): 32 s on 4 vCPUs (AMD EPYC).", "r²SCAN single point with band energies, 4 runs (8 atoms, 240 k-points): from 20 s (bands at 201 k-points) to 29 s (bands at 320 k-points) on 16 vCPUs (AMD EPYC), summing to 94 s.", "BoltzTraP2, band interpolation and Boltzmann transport, 3 runs (8 atoms, 5 bands): from 4 s (83 irreducible k-points) to 6 s (490 irreducible k-points) on 4 vCPUs (Intel Xeon), summing to 16 s.", "Together these used 28 vCPU-minutes."]}}